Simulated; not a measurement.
{"material": "amorphous SiO₂/largely crystalline HfO₂ with an oxide layer of 75% Tc and 25% B", "family": "dipole layers between amorphous silica and largely crystalline hafnia", "design": {"dopant": "B", "codopant": "Tc", "share": 75}, "added_cations_1e14_per_cm2": {"B": 1.81, "Tc": 5.44}, "method": "Learned potentials made this structure. NEP89 quenched the two films, and PET-MAD relaxed them, and then, with every mass set to 25 u, melted the middle of the stack at 5000 K, held it at 3200 K for 4.5 ps, cooled it to 1400 K in 9 ps and then to 100 K, and relaxed it. r²SCAN at 500 eV (PAW, Γ point, dipole correction) then relaxed it for up to 12 steps, towards 0.12 eV/Å. Atoms tagged 0 stayed where the potentials put them, and those tagged 2 moved as one body. The undoped stacks' and crystalline oxides' values were calculated beforehand in the DFT code, with the same PAW files. A threshold shift is the vacuum step of a blank, which is the same stack with a layer of HfO₂, less this stack's. In trials with Tc alone, no chain of bonds joined the silica to the hafnia in 8 of 11 cells. The shift of such a cell is that of two separate faces with the oxide between them, and not of a bonded gate stack.", "check_against_measurements": "This method missed its check: for six elements, differences between mean shifts were 0.32 V off, where 0.25 was allowed and predicting no change gives 0.44. That supports a large change's direction, and not its size. The other quantities are unchecked. No measured shift was compared for B. No measured shift was compared for Tc.", "limits": "There is no silicon channel, gate metal or fixed charge, and the layer was put at the interface by hand. The potentials have no explicit long-range electrostatics. PET-MAD's energies favour large dipoles more than r²SCAN's do, so it probably exaggerates differences between layers. The slab's free faces can set its gap. The melt's height is fixed by an assumed volume for each oxide, which the added thickness mostly repeats.", "note": "This is one small glass. Its step scatters from glass to glass by 0.6 to 1.2 V, depending on the layer, so only the mean of many is a prediction. A state's shares are as the DFT code divides it among the atoms, and another division would give other shares.", "zero_of_the_shifts": "The blank only adds HfO₂ to HfO₂, which should shift nothing, yet its vacuum step lies 0.26 ± 0.05 V from that of the stack with no layer, for an unknown cause. So the zero of these shifts is unsure by about that much, and those from the blank were mostly more negative than the measured ones.", "left_out_of_the_mean_because": "the gap was under 0.2 eV", "r2SCAN": {"vacuum_step_hafnia_less_silica_eV": -2.948, "slab_gap_eV": 0.122, "highest_filled_state_shares": {"Si": 0.03, "O": 0.97, "Hf": 0.0, "Tc": 0.0, "B": 0.0}, "lowest_empty_state_shares": {"Si": 0.0, "O": 0.46, "Hf": 0.02, "Tc": 0.51, "B": 0.0}, "threshold_shift_V": 2.097, "largest_force_left_eV_per_angstrom": 0.501, "dopants": {"B": {"effective_coordination_number": 2.46, "oxygen_bond_angstrom": 1.312, "share_of_its_oxygens_on_Si": 0.0, "share_of_its_oxygens_on_Hf": 0.6}, "Tc": {"effective_coordination_number": 3.9, "oxygen_bond_angstrom": 1.721, "share_of_its_oxygens_on_Si": 0.0, "share_of_its_oxygens_on_Hf": 0.46}}, "Si_O_Si_bridges": 48, "oxygens_on_one_Si": 0, "O_O_bonds": 0}, "structure_from_the_learned_potentials": {"cell_angstrom": [10.5, 10.5, 32.0], "elements": "Si O Si O O O O O O Si O O O O Si Si O Si O Si O O O O Si O Si Si O O Si O O Si Si Si O O O Si O Si O O O Si Si Si Si O O O O O O O O O O O Si Si O O Si O O Si O O O O O O O Hf Hf O O Hf O O O Hf O O Hf O Hf O O Hf O Hf O O Hf Hf O O Hf O O Hf O O O O Hf Hf Hf O O O O O Hf O Hf O O O O O O O O Hf Hf O O O Hf Hf Hf O O O O O O Hf Hf O O O O O Tc O O O O B O O O Tc Tc O O O O O O Tc Tc O O Tc O B O O O O", "tags": "00010100001101010001111001111001111101100101001000011001000111011110001111212111112121212121211111221211212122221112212222211211122122121222122211111111111111111111111111111111", "positions_angstrom": [[9.522, 5.212, 6.705], [1.116, 10.161, 7.915], [8.882, 2.516, 6.698], [1.508, 9.877, 11.956], [2.77, 6.05, 5.872], [8.912, 4.309, 10.483], [8.828, 3.955, 5.921], [6.67, 3.954, 9.271], [2.35, 8.626, 5.99], [1.227, 9.735, 6.326], [0.416, 7.532, 12.737], [9.152, 5.511, 12.766], [7.623, 1.512, 6.431], [4.598, 8.312, 10.33], [9.323, 7.994, 6.645], [3.39, 4.422, 9.449], [2.025, 3.406, 5.61], [4.542, 7.228, 9.156], [2.175, 1.933, 7.661], [2.675, 0.392, 11.435], [8.59, 1.196, 10.782], [0.765, 1.875, 9.802], [2.357, 1.92, 11.853], [5.944, 7.46, 8.337], [6.15, 8.318, 6.957], [4.066, 10.305, 12.003], [9.41, 7.059, 12.305], [10.268, 8.03, 9.708], [2.79, 0.311, 9.802], [8.635, 5.38, 8.072], [1.447, 2.0, 6.203], [5.787, 8.531, 12.688], [6.206, 2.1, 11.205], [7.229, 9.21, 12.37], [9.237, 4.051, 12.039], [1.331, 2.866, 11.002], [1.71, 0.561, 5.483], [4.28, 3.116, 9.764], [7.324, 0.28, 12.89], [3.375, 7.465, 6.441], [9.518, 6.581, 5.862], [7.565, 1.624, 11.981], [7.717, 8.217, 6.537], [4.248, 5.761, 9.798], [3.365, 7.484, 8.066], [2.111, 4.739, 6.586], [1.576, 8.246, 11.859], [8.258, 4.146, 9.048], [6.875, 0.624, 7.597], [3.033, 4.495, 7.882], [9.944, 7.774, 8.151], [7.394, 9.362, 10.747], [0.228, 3.42, 12.035], [5.924, 9.937, 7.049], [8.842, 2.826, 8.296], [9.922, 9.58, 10.036], [4.935, 7.755, 5.986], [0.576, 4.932, 7.085], [10.242, 9.147, 5.956], [1.287, 7.829, 10.28], [8.49, 10.294, 9.992], [5.808, 2.653, 9.732], [5.98, 1.523, 8.589], [9.334, 7.102, 10.667], [4.4, 8.712, 11.881], [9.104, 6.567, 17.272], [8.348, 8.149, 12.9], [1.67, 0.915, 8.813], [10.326, 1.927, 6.326], [8.086, 10.448, 8.442], [2.063, 4.178, 10.355], [3.082, 7.854, 12.336], [8.531, 6.085, 22.791], [3.146, 9.294, 20.949], [1.429, 4.53, 26.513], [1.448, 10.257, 21.265], [8.434, 5.975, 24.983], [10.291, 1.12, 20.798], [8.366, 3.304, 22.012], [1.524, 5.091, 21.072], [5.354, 9.895, 19.159], [6.976, 10.398, 21.293], [6.677, 2.14, 24.507], [10.181, 2.331, 22.365], [1.422, 2.087, 26.45], [6.465, 1.036, 17.318], [3.178, 3.383, 26.089], [5.001, 3.521, 18.29], [6.679, 3.39, 26.093], [1.441, 0.997, 22.882], [4.932, 9.781, 26.509], [3.24, 2.466, 22.234], [10.176, 7.382, 24.492], [3.225, 7.708, 22.353], [8.527, 1.027, 22.936], [10.234, 6.258, 20.894], [6.536, 7.03, 22.338], [4.127, 8.006, 19.471], [6.682, 10.11, 24.696], [8.435, 9.787, 26.507], [6.647, 1.804, 22.359], [3.182, 4.854, 24.697], [5.257, 3.257, 21.925], [10.252, 7.542, 22.451], [10.178, 10.109, 24.686], [2.404, 1.608, 20.601], [3.177, 2.132, 24.501], [1.393, 8.738, 22.677], [4.932, 0.724, 24.987], [10.182, 8.636, 26.075], [1.43, 0.721, 24.974], [10.171, 2.136, 24.496], [9.121, 2.136, 18.478], [10.1, 9.051, 20.892], [2.715, 6.78, 20.694], [8.43, 2.094, 26.459], [4.932, 5.972, 24.986], [2.48, 8.463, 18.369], [3.183, 8.635, 26.079], [6.692, 7.388, 24.501], [3.185, 7.381, 24.497], [3.184, 10.106, 24.689], [4.926, 4.533, 26.517], [0.981, 5.951, 18.599], [8.292, 8.548, 22.561], [1.431, 7.339, 26.445], [4.859, 0.985, 22.863], [0.763, 1.918, 19.168], [8.694, 4.933, 20.965], [8.442, 7.344, 26.458], [6.681, 4.86, 24.704], [3.281, 4.114, 20.783], [8.43, 0.728, 24.981], [1.431, 5.967, 24.979], [5.177, 4.43, 20.156], [4.925, 2.09, 26.463], [1.457, 3.56, 22.515], [4.937, 7.34, 26.456], [8.431, 4.538, 26.514], [10.181, 4.854, 24.693], [4.806, 6.238, 22.947], [6.687, 8.637, 26.085], [10.177, 3.384, 26.085], [1.433, 9.781, 26.5], [1.445, 6.209, 22.838], [7.612, 7.859, 20.165], [8.216, 2.944, 12.684], [6.73, 5.437, 21.088], [6.589, 0.553, 18.898], [4.152, 7.132, 14.893], [5.18, 8.091, 21.366], [4.816, 6.141, 19.381], [10.055, 4.135, 16.904], [10.301, 1.007, 16.359], [4.894, 7.912, 17.482], [3.498, 5.395, 16.924], [0.018, 3.699, 20.393], [0.243, 6.919, 17.398], [8.654, 3.613, 17.67], [0.987, 6.675, 15.922], [6.458, 1.969, 19.95], [6.14, 5.745, 16.151], [3.651, 1.212, 17.8], [1.239, 10.368, 19.13], [2.08, 3.36, 18.296], [8.266, 9.275, 20.841], [4.666, 6.534, 16.378], [0.747, 1.426, 17.135], [0.217, 8.72, 17.815], [3.564, 2.858, 17.483], [7.483, 3.339, 16.523], [1.384, 9.211, 18.422], [3.57, 2.973, 15.818], [8.158, 10.24, 19.073], [9.376, 0.647, 15.637], [8.01, 4.629, 18.991]]}, "structure_after_r2SCAN": {"cell_angstrom": [10.5, 10.5, 32.0], "elements": "Si O Si O O O O O O Si O O O O Si Si O Si O Si O O O O Si O Si Si O O Si O O Si Si Si O O O Si O Si O O O Si Si Si Si O O O O O O O O O O O Si Si O O Si O O Si O O O O O O O Hf Hf O O Hf O O O Hf O O Hf O Hf O O Hf O Hf O O Hf Hf O O Hf O O Hf O O O O Hf Hf Hf O O O O O Hf O Hf O O O O O O O O Hf Hf O O O Hf Hf Hf O O O O O O Hf Hf O O O O O Tc O O O O B O O O Tc Tc O O O O O O Tc Tc O O Tc O B O O O O", "tags": "00010100001101010001111001111001111101100101001000011001000111011110001111212111112121212121211111221211212122221112212222211211122122121222122211111111111111111111111111111111", "positions_angstrom": [[9.522, 5.212, 6.705], [1.116, 10.161, 7.915], [8.882, 2.516, 6.698], [1.509, 9.885, 11.969], [2.77, 6.05, 5.872], [8.917, 4.304, 10.485], [8.828, 3.955, 5.921], [6.67, 3.954, 9.271], [2.35, 8.626, 5.99], [1.227, 9.735, 6.326], [0.405, 7.554, 12.737], [9.159, 5.513, 12.767], [7.623, 1.512, 6.431], [4.578, 8.319, 10.328], [9.323, 7.994, 6.645], [3.389, 4.424, 9.447], [2.025, 3.406, 5.61], [4.542, 7.228, 9.156], [2.175, 1.933, 7.661], [2.672, 0.401, 11.435], [8.592, 1.196, 10.781], [0.766, 1.873, 9.808], [2.357, 1.926, 11.863], [5.944, 7.46, 8.337], [6.15, 8.318, 6.957], [4.064, 10.311, 12.006], [9.408, 7.059, 12.29], [10.274, 8.032, 9.704], [2.79, 0.316, 9.807], [8.635, 5.38, 8.072], [1.447, 2.0, 6.203], [5.785, 8.539, 12.677], [6.208, 2.102, 11.2], [7.228, 9.213, 12.358], [9.239, 4.048, 12.036], [1.332, 2.868, 11.001], [1.71, 0.561, 5.483], [4.277, 3.117, 9.759], [7.328, 0.28, 12.886], [3.375, 7.465, 6.441], [9.518, 6.581, 5.862], [7.565, 1.628, 11.971], [7.717, 8.217, 6.537], [4.244, 5.765, 9.804], [3.365, 7.484, 8.066], [2.111, 4.739, 6.586], [1.576, 8.257, 11.859], [8.258, 4.146, 9.048], [6.875, 0.624, 7.597], [3.033, 4.495, 7.882], [9.944, 7.774, 8.151], [7.394, 9.366, 10.742], [0.226, 3.409, 12.044], [5.924, 9.937, 7.049], [8.842, 2.826, 8.296], [9.926, 9.579, 10.047], [4.935, 7.755, 5.986], [0.576, 4.932, 7.085], [10.242, 9.147, 5.956], [1.292, 7.833, 10.286], [8.496, 10.294, 9.986], [5.806, 2.656, 9.724], [5.98, 1.523, 8.589], [9.339, 7.099, 10.661], [4.394, 8.718, 11.876], [9.026, 6.423, 16.324], [8.342, 8.144, 12.895], [1.67, 0.915, 8.813], [10.326, 1.927, 6.326], [8.086, 10.448, 8.442], [2.06, 4.18, 10.356], [3.08, 7.866, 12.364], [8.434, 5.536, 22.692], [3.069, 8.643, 20.92], [1.334, 3.828, 26.462], [1.373, 9.61, 21.197], [8.339, 5.273, 24.932], [10.281, 0.544, 20.709], [8.321, 2.697, 22.027], [1.464, 4.408, 21.104], [5.23, 9.414, 19.31], [6.627, 9.802, 21.474], [6.582, 1.437, 24.456], [10.142, 1.704, 22.291], [1.327, 1.384, 26.399], [6.534, 0.335, 17.429], [3.083, 2.68, 26.038], [4.862, 2.902, 18.241], [6.584, 2.687, 26.042], [1.355, 0.328, 22.83], [4.837, 9.078, 26.458], [3.157, 1.79, 22.206], [10.081, 6.68, 24.441], [3.136, 7.048, 22.31], [8.484, 0.232, 22.742], [10.2, 5.643, 20.82], [6.376, 6.228, 22.263], [4.044, 7.402, 19.444], [6.587, 9.407, 24.645], [8.34, 9.085, 26.456], [6.521, 1.287, 22.331], [3.087, 4.151, 24.646], [5.145, 2.681, 21.953], [10.226, 6.867, 22.419], [10.084, 9.406, 24.635], [2.379, 0.926, 20.553], [3.082, 1.43, 24.451], [1.326, 8.078, 22.633], [4.837, 0.021, 24.936], [10.087, 7.934, 26.024], [1.335, 0.018, 24.924], [10.076, 1.434, 24.445], [9.255, 1.694, 18.355], [9.902, 8.578, 21.099], [2.598, 6.115, 20.676], [8.335, 1.392, 26.408], [4.837, 5.269, 24.935], [2.437, 7.842, 18.331], [3.088, 7.932, 26.029], [6.597, 6.685, 24.45], [3.09, 6.678, 24.446], [3.089, 9.403, 24.638], [4.831, 3.83, 26.466], [0.505, 5.546, 18.044], [8.268, 8.092, 22.99], [1.336, 6.637, 26.394], [4.763, 0.38, 22.828], [0.748, 1.249, 19.052], [8.672, 4.286, 20.839], [8.347, 6.641, 26.407], [6.586, 4.158, 24.653], [3.172, 3.429, 20.748], [8.335, 0.025, 24.93], [1.336, 5.264, 24.928], [5.036, 3.783, 20.101], [4.83, 1.387, 26.412], [1.396, 2.897, 22.541], [4.842, 6.638, 26.405], [8.336, 3.835, 26.463], [10.086, 4.151, 24.642], [4.68, 5.451, 22.871], [6.592, 7.935, 26.034], [10.082, 2.681, 26.034], [1.338, 9.078, 26.449], [1.335, 5.546, 22.824], [7.527, 7.428, 20.672], [8.214, 2.946, 12.688], [6.687, 4.709, 20.967], [6.552, -0.04, 19.038], [4.704, 6.792, 14.904], [5.058, 7.422, 21.424], [4.709, 5.509, 19.409], [9.731, 3.683, 16.409], [10.342, 0.694, 16.178], [5.069, 7.468, 17.639], [3.566, 5.163, 16.819], [-0.048, 3.096, 20.441], [0.144, 6.569, 16.742], [8.584, 3.059, 17.45], [1.103, 6.208, 15.423], [6.43, 1.468, 20.004], [6.323, 5.192, 16.448], [3.568, 0.616, 17.501], [1.114, 9.688, 19.069], [2.002, 2.78, 18.268], [8.114, 8.867, 21.431], [4.918, 6.132, 16.432], [0.824, 0.803, 17.021], [0.368, 8.335, 17.294], [3.448, 2.281, 17.364], [7.225, 2.644, 16.6], [1.369, 8.628, 18.219], [3.445, 2.652, 15.747], [8.08, 9.685, 19.397], [9.338, 0.685, 15.468], [8.193, 4.169, 18.801]]}, "run_times": ["melt and quench of 2 cells with the learned potential PET-MAD, 64 runs (176 atoms): 3,810 to 7,221 s each on 4 vCPUs (AMD EPYC).", "r²SCAN relaxation, 127 runs (176 atoms): 197 to 989 s each on 16 vCPUs (AMD EPYC, Intel Xeon).", "HSE06 single point, 3 runs (176 atoms): 1,290 to 1,454 s each on 16 vCPUs (AMD EPYC, Intel Xeon)."]}